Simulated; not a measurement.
{"series": "Pt in place of an atom near conductors' faces", "what_changes": "the face and the site", "about": "These values are gathered from the members' own records, and the series may have further members that aren't given here. A pair of members is compared in the methods that have both. The methods disagree on it if two put it in opposite orders, each by more than any stated margin, and it's otherwise too close to tell if one is within that margin. Signs are counted likewise. A percentage is null where the mean size is within the margin. Agreement between methods doesn't show that they're right.", "quantities": [{"quantity": "the formation energy at the inner site, in eV", "methods_and_checks": ["Plane-wave PAW DFT in VASP 6.6.1, with its usual datasets at 450 eV. rev-vdW-DF2 made the structures, from the proposals of the learned potential PET-MAD. RPBE, BEEF-vdW and r²SCAN+rVV10 are single points on those, with all lengths scaled to each one's own lattice. The face is an ideal one, in a small cell with no other defect, and energies are electronic unless they say otherwise. The outer site is that element's outermost, and the inner one the deepest that was calculated on the same sublattice, each with its depth under the face's outermost atoms. B, C, N, O, P, S, the halogens, Ga, As, In and Sb are counted from their hydrides less H2, H from H2, Mn from its free atom, and the rest from their solids. Our check against measurements, mostly quoted ones, had only lone atoms in pure metals, with no halogen and only two on a lattice site. It added the interstitials' zero-point energies. For the deepest H's energy against the enthalpy of solution in the bulk, in 14 cases (H), rev-vdW-DF2 was off by a mean 0.11 eV (24% of their mean size), and by 21% in the changes between them, which met our mark. The first figure is 42% in RPBE, 52% in BEEF-vdW and 23% in r²SCAN+rVV10. For the face's state against the deepest, beside the enthalpy of segregation, in 15 cases (C, S, Si and H), rev-vdW-DF2 was off by a mean 0.29 eV (23% of their mean size), and by 56% in the changes between them, which missed our mark. The first figure is 25% in RPBE, 25% in BEEF-vdW and 30% in r²SCAN+rVV10. Those on a lattice site were off by 0.70 eV (50%) and 0.75 eV (79%), against measurements that we had marked beforehand as weak."], "members": [{"member": "Al at 0.0 and 4.1 Å in CoAl(110)", "note": "The state at 4.1 Å may be a magnet, as its test with spin gave no usable energy.", "rev-vdW-DF2": 1.82, "RPBE": 1.72, "BEEF-vdW": 1.9, "r²SCAN+rVV10": 2.23}, {"member": "Al at 0.0 and 4.2 Å in NiAl(110)"}, {"member": "Al at 0.0 and 4.2 Å in RuAl(110)", "rev-vdW-DF2": 1.71, "RPBE": 1.67, "BEEF-vdW": 1.81, "r²SCAN+rVV10": 1.9}, {"member": "Al at 0.0 and 4.3 Å in RhAl(110)", "rev-vdW-DF2": 2.73, "RPBE": 2.59, "BEEF-vdW": 2.62, "r²SCAN+rVV10": 3.02}, {"member": "Al at 0.0 and 4.4 Å in IrAl(110)", "rev-vdW-DF2": 3.43, "RPBE": 3.34, "BEEF-vdW": 3.39, "r²SCAN+rVV10": 3.86}, {"member": "Al at 0.0 and 4.7 Å in Al(111)", "note": "The state at 4.7 Å may be a magnet, as its test with spin gave no usable energy.", "rev-vdW-DF2": -1.82, "RPBE": -1.83, "BEEF-vdW": -1.77, "r²SCAN+rVV10": -1.92}, {"member": "Al at 0.0 and 4.7 Å in θ-CuAl₂(001)", "note": "At 0.0 Å the guest lies 0.9 Å off the site, beside or over the vacancy, rather than in it.", "rev-vdW-DF2": -1.01, "BEEF-vdW": -1.02}, {"member": "Al at 0.0 and 5.3 Å in Al₃Ta(110)"}, {"member": "Al at 0.0 and 5.4 Å in Al₃Ti(110)", "BEEF-vdW": -0.7}, {"member": "Al at 0.0 and 5.5 Å in γ-TiAl(110)", "rev-vdW-DF2": -1.2, "BEEF-vdW": -1.04, "r²SCAN+rVV10": -1.19}, {"member": "Al at 0.0 and 5.7 Å in NiAl(100)", "note": "The clean slab may be a magnet, as its test with spin gave no usable energy."}, {"member": "Al at 0.0 and 5.8 Å in RuAl(100)", "rev-vdW-DF2": 1.84, "RPBE": 1.78, "BEEF-vdW": 1.93, "r²SCAN+rVV10": 2.0}, {"member": "Co at 0.0 and 4.0 Å in Co(0001)", "rev-vdW-DF2": -0.08, "BEEF-vdW": -0.08, "r²SCAN+rVV10": -0.2}, {"member": "Co at 0.1 and 4.3 Å in CoSi(100)", "note": "The clean slab may be a magnet, as its test with spin gave no usable energy."}, {"member": "Co at 0.2 and 4.1 Å in CoAl(110)"}, {"member": "Cu at 0.0 and 3.7 Å in Cu(110)", "note": "The state at 2.5 Å may be a magnet, as its test with spin gave no usable energy.", "BEEF-vdW": -0.6}, {"member": "Cu at 0.0 and 4.1 Å in Cu(111)", "BEEF-vdW": -0.6}, {"member": "Cu at 0.0 and 5.4 Å in Cu(100)"}, {"member": "Cu at 1.0 and 3.5 Å in θ-CuAl₂(001)", "rev-vdW-DF2": -1.82, "RPBE": -1.86, "BEEF-vdW": -1.74, "r²SCAN+rVV10": -1.9}, {"member": "Ir at 0.0 and 3.8 Å in Ir(100)", "BEEF-vdW": 0.2}, {"member": "Ir at 0.0 and 4.4 Å in Ir(111)"}, {"member": "Ir at 0.0 and 4.6 Å in Ir(211)"}, {"member": "Ir at 0.3 and 4.4 Å in IrAl(110)", "r²SCAN+rVV10": 0.3}, {"member": "Ir at 0.6 and 3.5 Å in IrSi(011)"}, {"member": "Mo at 0.0 and 4.0 Å in Mo(321)", "RPBE": 0.3, "r²SCAN+rVV10": 0.3}, {"member": "Mo at 0.0 and 4.4 Å in Mo(110)"}, {"member": "Mo at 0.0 and 4.6 Å in Mo(100)"}, {"member": "Mo at 0.0 and 5.2 Å in Mo(111)"}, {"member": "Mo at 0.1 and 4.6 Å in tetragonal MoSi₂(110)", "rev-vdW-DF2": 1.8, "RPBE": 1.85, "BEEF-vdW": 1.99, "r²SCAN+rVV10": 2.12}, {"member": "Mo at 0.6 and 4.1 Å in Mo₃Si(110)", "rev-vdW-DF2": 1.08, "RPBE": 1.06, "BEEF-vdW": 1.14}, {"member": "Mo at 1.1 and 5.0 Å in tetragonal MoSi₂(112)", "rev-vdW-DF2": 1.29, "RPBE": 1.32, "BEEF-vdW": 1.43, "r²SCAN+rVV10": 1.57}, {"member": "Mo at 1.2 and 4.6 Å in hexagonal MoSi₂(10-11)", "rev-vdW-DF2": 1.21, "RPBE": 1.21, "BEEF-vdW": 1.35, "r²SCAN+rVV10": 1.33}, {"member": "N at 0.0 and 4.3 Å in TiN(100)", "note": "At 0.0 Å the guest lies 1.3 Å off the site, beside or over the vacancy, rather than in it.", "rev-vdW-DF2": 6.49, "RPBE": 5.54, "BEEF-vdW": 6.09, "r²SCAN+rVV10": 6.6}, {"member": "N at 0.0 and 4.8 Å in ε-TaN(10-11)", "note": "At 0.0 Å the guest lies 0.9 Å off the site, beside or over the vacancy, rather than in it. The state at 2.4 Å isn't the lowest that was found. A structure with one of the film's atoms moved by over 1.5 Å lies 2.07 eV lower, in rev-vdW-DF2 on the structures' mesh, and such structures weren't sought for themselves.", "rev-vdW-DF2": 6.9, "RPBE": 6.02, "BEEF-vdW": 6.58, "r²SCAN+rVV10": 7.14}, {"member": "Nb at 0.0 and 4.6 Å in Nb(110)", "rev-vdW-DF2": -1.92, "RPBE": -1.85, "BEEF-vdW": -1.77, "r²SCAN+rVV10": -2.11}, {"member": "Nb at 0.7 and 4.1 Å in NbSi₂(10-12)", "rev-vdW-DF2": 1.48, "RPBE": 1.44, "BEEF-vdW": 1.55, "r²SCAN+rVV10": 1.65}, {"member": "Ni at 0.0 and 4.0 Å in Ni(111)", "rev-vdW-DF2": -0.1}, {"member": "Ni at 0.0 and 4.4 Å in δ-Ni₂Si(100)", "note": "The clean slab may be a magnet, as its test with spin gave no usable energy. The state at 0.0 Å may be a magnet, as its test with spin gave no usable energy.", "rev-vdW-DF2": 0.01, "RPBE": -0.06, "BEEF-vdW": 0.03, "r²SCAN+rVV10": 0.01}, {"member": "Ni at 0.0 and 5.2 Å in Ni(100)", "r²SCAN+rVV10": -0.2}, {"member": "Ni at 0.1 and 5.0 Å in NiSi(010)"}, {"member": "Ni at 0.2 and 4.2 Å in NiAl(110)", "BEEF-vdW": -0.4}, {"member": "Ni at 0.3 and 4.0 Å in NiSi(111)"}, {"member": "Ni at 0.7 and 3.8 Å in NiSi₂(111)", "rev-vdW-DF2": 0.01, "BEEF-vdW": 0.06, "r²SCAN+rVV10": 0.03}, {"member": "Ni at 1.4 and 4.3 Å in NiAl(100)", "note": "The clean slab may be a magnet, as its test with spin gave no usable energy.", "rev-vdW-DF2": -0.5}, {"member": "Pd at 0.0 and 3.9 Å in Pd(100)", "rev-vdW-DF2": -0.1, "RPBE": -0.08, "BEEF-vdW": -0.07}, {"member": "Pd at 0.0 and 4.5 Å in Pd(111)", "rev-vdW-DF2": -0.1, "RPBE": -0.08, "BEEF-vdW": -0.07}, {"member": "Rh at 0.0 and 3.7 Å in Rh(100)", "rev-vdW-DF2": -0.06, "RPBE": -0.07, "BEEF-vdW": -0.04, "r²SCAN+rVV10": -0.08}, {"member": "Rh at 0.0 and 4.3 Å in Rh(111)", "rev-vdW-DF2": -0.07, "RPBE": -0.07, "BEEF-vdW": -0.05, "r²SCAN+rVV10": -0.09}, {"member": "Rh at 0.0 and 4.5 Å in Rh(211)", "rev-vdW-DF2": -0.05, "RPBE": -0.06, "BEEF-vdW": -0.04, "r²SCAN+rVV10": -0.07}, {"member": "Rh at 0.0 and 5.2 Å in Rh(110)", "note": "The state at 0.0 Å may be a magnet, as its test with spin gave no usable energy.", "rev-vdW-DF2": -0.04, "RPBE": -0.05, "BEEF-vdW": -0.03, "r²SCAN+rVV10": -0.06}, {"member": "Rh at 0.2 and 4.3 Å in RhAl(110)"}, {"member": "Rh at 0.5 and 3.3 Å in MnP-type RhSi(011)"}, {"member": "Ru at 0.0 and 3.9 Å in Ru(10-15)", "rev-vdW-DF2": -0.02, "RPBE": -0.01, "BEEF-vdW": 0.04, "r²SCAN+rVV10": -0.03}, {"member": "Ru at 0.0 and 4.2 Å in Ru(0001)", "rev-vdW-DF2": -0.07, "RPBE": -0.06, "BEEF-vdW": -0.02, "r²SCAN+rVV10": -0.08}, {"member": "Ru at 0.0 and 4.2 Å in RuAl(110)", "rev-vdW-DF2": -1.33, "RPBE": -1.28, "BEEF-vdW": -1.2, "r²SCAN+rVV10": -1.46}, {"member": "Ru at 0.0 and 4.4 Å in Ru(10-11)", "rev-vdW-DF2": -0.02, "RPBE": -0.02, "BEEF-vdW": 0.03, "r²SCAN+rVV10": -0.03}, {"member": "Ru at 0.0 and 4.6 Å in Ru(10-10)", "rev-vdW-DF2": -0.06, "RPBE": -0.07, "BEEF-vdW": -0.02, "r²SCAN+rVV10": -0.08}, {"member": "Ru at 0.2 and 4.2 Å in CsCl-type RuSi(110)", "BEEF-vdW": 0.8}, {"member": "Ru at 1.3 and 4.3 Å in RuAl(100)", "rev-vdW-DF2": -1.38, "RPBE": -1.33, "BEEF-vdW": -1.25, "r²SCAN+rVV10": -1.51}, {"member": "Si at 0.0 and 3.2 Å in Mo₃Si(110)"}, {"member": "Si at 0.0 and 4.1 Å in NbSi₂(10-12)", "rev-vdW-DF2": 1.1, "RPBE": 1.07, "BEEF-vdW": 1.21, "r²SCAN+rVV10": 1.21}, {"member": "Si at 0.0 and 4.2 Å in CsCl-type RuSi(110)", "rev-vdW-DF2": 2.51, "RPBE": 2.5, "BEEF-vdW": 2.56, "r²SCAN+rVV10": 2.77}, {"member": "Si at 0.0 and 4.2 Å in MnP-type RhSi(011)", "rev-vdW-DF2": 3.02, "RPBE": 2.91, "BEEF-vdW": 2.89, "r²SCAN+rVV10": 3.22}, {"member": "Si at 0.0 and 4.2 Å in TaSi₂(10-12)"}, {"member": "Si at 0.0 and 4.4 Å in C54-TiSi₂(111)", "note": "The state at 0.0 Å isn't the lowest that was found. A structure with the guest over 2.4 Å from the site lies 0.15 eV lower, in rev-vdW-DF2 on the structures' mesh, and such structures weren't sought for themselves. The state at 0.6 Å isn't the lowest that was found. A structure with one of the film's atoms moved by over 1.5 Å lies 0.34 eV lower, in rev-vdW-DF2 on the structures' mesh, and such structures weren't sought for themselves."}, {"member": "Si at 0.0 and 4.4 Å in CoSi(100)", "note": "The clean slab may be a magnet, as its test with spin gave no usable energy.", "rev-vdW-DF2": 2.12, "RPBE": 2.06, "BEEF-vdW": 2.22, "r²SCAN+rVV10": 2.41}, {"member": "Si at 0.0 and 4.4 Å in tetragonal MoSi₂(112)", "rev-vdW-DF2": 2.12, "RPBE": 2.11, "BEEF-vdW": 2.26, "r²SCAN+rVV10": 2.36}, {"member": "Si at 0.0 and 4.4 Å in tetragonal WSi₂(112)", "note": "The state at 0.0 Å isn't the lowest that was found. A structure with the guest over 2.4 Å from the site lies 0.80 eV lower, in rev-vdW-DF2 on the structures' mesh, and such structures weren't sought for themselves. The state at 2.5 Å isn't the lowest that was found. A structure with one of the film's atoms moved by over 1.5 Å lies 1.48 eV lower, in rev-vdW-DF2 on the structures' mesh, and such structures weren't sought for themselves.", "rev-vdW-DF2": 1.87, "RPBE": 1.85, "BEEF-vdW": 2.0, "r²SCAN+rVV10": 2.12}, {"member": "Si at 0.0 and 4.5 Å in IrSi(011)", "note": "The state at 4.5 Å has a whole plane of the film shifted sideways by 0.5 Å, so its energy may depend on the slab's size.", "rev-vdW-DF2": 2.95, "RPBE": 2.9, "BEEF-vdW": 3.03, "r²SCAN+rVV10": 3.23}, {"member": "Si at 0.0 and 4.5 Å in hexagonal MoSi₂(10-11)", "rev-vdW-DF2": 1.25, "RPBE": 1.26, "BEEF-vdW": 1.42, "r²SCAN+rVV10": 1.43}, {"member": "Si at 0.0 and 4.5 Å in tetragonal MoSi₂(110)", "rev-vdW-DF2": 2.23, "RPBE": 2.19, "BEEF-vdW": 2.37, "r²SCAN+rVV10": 2.52}, {"member": "Si at 0.0 and 4.6 Å in C54-TiSi₂(131)"}, {"member": "Si at 0.0 and 4.6 Å in NiSi₂(111)"}, {"member": "Si at 0.0 and 4.9 Å in NiSi(111)", "note": "At 0.0 Å the guest lies 0.8 Å off the site, beside or over the vacancy, rather than in it. The state at 0.0 Å has one of the film's atoms 1.5 Å off its site, so its energy includes that rearrangement. The state at 0.0 Å isn't the lowest that was found. A structure with one of the film's atoms moved by over 1.5 Å lies 0.23 eV lower, in rev-vdW-DF2 on the structures' mesh, and such structures weren't sought for themselves.", "rev-vdW-DF2": 1.4, "RPBE": 1.23, "BEEF-vdW": 1.22, "r²SCAN+rVV10": 1.49}, {"member": "Si at 0.0 and 5.0 Å in NiSi(010)", "note": "The state at 1.6 Å has one of the film's atoms 1.4 Å off its site, so its energy includes that rearrangement.", "rev-vdW-DF2": 1.52, "RPBE": 1.38, "BEEF-vdW": 1.41, "r²SCAN+rVV10": 1.61}, {"member": "Si at 0.0 and 5.0 Å in TiSi(210)"}, {"member": "Si at 0.0 and 5.1 Å in PtSi(011)", "RPBE": 1.08, "BEEF-vdW": 1.0, "r²SCAN+rVV10": 1.18}, {"member": "Si at 0.0 and 5.1 Å in Ti₅Si₃(0001)"}, {"member": "Si at 0.0 and 5.4 Å in C49-TiSi₂(021)", "rev-vdW-DF2": 0.4}, {"member": "Si at 0.0 and 5.6 Å in ZrSi₂(021)", "rev-vdW-DF2": 0.4, "RPBE": 0.3}, {"member": "Si at 0.6 and 3.5 Å in δ-Ni₂Si(100)", "note": "The clean slab may be a magnet, as its test with spin gave no usable energy. The state at 3.1 Å has a whole plane of the film shifted sideways by 0.3 Å, so its energy may depend on the slab's size.", "rev-vdW-DF2": 2.1, "RPBE": 1.95, "BEEF-vdW": 2.07, "r²SCAN+rVV10": 2.33}, {"member": "Ta at 0.8 and 4.2 Å in TaSi₂(10-12)", "rev-vdW-DF2": 1.63, "RPBE": 1.6, "BEEF-vdW": 1.73, "r²SCAN+rVV10": 1.83}, {"member": "Ta at 1.3 and 4.0 Å in Al₃Ta(110)", "BEEF-vdW": -0.2, "r²SCAN+rVV10": -0.05}, {"member": "Ti at 0.0 and 4.5 Å in Ti(0001)", "note": "The clean slab is 0.02 eV lower with spin in rev-vdW-DF2, with a moment of 5.1 μB. Every method's energy includes that gain, and the structure wasn't relaxed with it.", "rev-vdW-DF2": -1.88, "RPBE": -1.74, "BEEF-vdW": -1.68, "r²SCAN+rVV10": -1.91}, {"member": "Ti at 0.0 and 4.6 Å in C54-TiSi₂(131)", "rev-vdW-DF2": 0.9, "RPBE": 0.8}, {"member": "Ti at 0.2 and 4.2 Å in TiN(100)", "note": "The state at 2.2 Å may be a magnet, as its test with spin gave no usable energy.", "rev-vdW-DF2": 7.55, "RPBE": 7.14, "BEEF-vdW": 7.27, "r²SCAN+rVV10": 7.67}, {"member": "Ti at 0.2 and 5.1 Å in Ti₅Si₃(0001)"}, {"member": "Ti at 0.4 and 5.1 Å in TiSi(210)", "rev-vdW-DF2": 1.73, "RPBE": 1.63, "BEEF-vdW": 1.73, "r²SCAN+rVV10": 1.87}, {"member": "Ti at 1.0 and 4.5 Å in C49-TiSi₂(021)", "note": "At 4.5 Å the guest lies 0.9 Å off the site, beside or over the vacancy, rather than in it.", "rev-vdW-DF2": 2.41, "RPBE": 2.23, "BEEF-vdW": 2.51, "r²SCAN+rVV10": 2.58}, {"member": "Ti at 1.0 and 4.7 Å in C54-TiSi₂(111)", "rev-vdW-DF2": 1.43, "RPBE": 1.34, "BEEF-vdW": 1.46, "r²SCAN+rVV10": 1.55}, {"member": "Ti at 1.3 and 4.0 Å in Al₃Ti(110)", "r²SCAN+rVV10": -0.3}, {"member": "Ti at 1.3 and 4.2 Å in γ-TiAl(110)"}, {"member": "W at 0.0 and 4.4 Å in W(110)"}, {"member": "W at 0.0 and 4.6 Å in W(100)"}, {"member": "W at 1.2 and 5.1 Å in tetragonal WSi₂(112)"}, {"member": "Zr at 1.1 and 4.6 Å in ZrSi₂(021)", "note": "At 4.6 Å the guest lies 1.0 Å off the site, beside or over the vacancy, rather than in it.", "rev-vdW-DF2": 2.75, "RPBE": 2.56, "BEEF-vdW": 2.78, "r²SCAN+rVV10": 2.89}]}, {"quantity": "the energy at the outer site over that at the inner, in eV", "methods_and_checks": ["Plane-wave PAW DFT in VASP 6.6.1, with its usual datasets at 450 eV. rev-vdW-DF2 made the structures, from the proposals of the learned potential PET-MAD. RPBE, BEEF-vdW and r²SCAN+rVV10 are single points on those, with all lengths scaled to each one's own lattice. The face is an ideal one, in a small cell with no other defect, and energies are electronic unless they say otherwise. The outer site is that element's outermost, and the inner one the deepest that was calculated on the same sublattice, each with its depth under the face's outermost atoms. B, C, N, O, P, S, the halogens, Ga, As, In and Sb are counted from their hydrides less H2, H from H2, Mn from its free atom, and the rest from their solids. Our check against measurements, mostly quoted ones, had only lone atoms in pure metals, with no halogen and only two on a lattice site. It added the interstitials' zero-point energies. For the deepest H's energy against the enthalpy of solution in the bulk, in 14 cases (H), rev-vdW-DF2 was off by a mean 0.11 eV (24% of their mean size), and by 21% in the changes between them, which met our mark. The first figure is 42% in RPBE, 52% in BEEF-vdW and 23% in r²SCAN+rVV10. For the face's state against the deepest, beside the enthalpy of segregation, in 15 cases (C, S, Si and H), rev-vdW-DF2 was off by a mean 0.29 eV (23% of their mean size), and by 56% in the changes between them, which missed our mark. The first figure is 25% in RPBE, 25% in BEEF-vdW and 30% in r²SCAN+rVV10. Those on a lattice site were off by 0.70 eV (50%) and 0.75 eV (79%), against measurements that we had marked beforehand as weak."], "members": [{"member": "Al at 0.0 and 4.1 Å in CoAl(110)", "note": "The state at 4.1 Å may be a magnet, as its test with spin gave no usable energy."}, {"member": "Al at 0.0 and 4.2 Å in NiAl(110)", "rev-vdW-DF2": 0.2, "RPBE": 0.01, "BEEF-vdW": -0.02}, {"member": "Al at 0.0 and 4.2 Å in RuAl(110)", "RPBE": -0.4}, {"member": "Al at 0.0 and 4.3 Å in RhAl(110)", "rev-vdW-DF2": -0.76, "RPBE": -0.9, "BEEF-vdW": -0.9, "r²SCAN+rVV10": -0.94}, {"member": "Al at 0.0 and 4.4 Å in IrAl(110)", "rev-vdW-DF2": -1.18, "RPBE": -1.3, "BEEF-vdW": -1.32, "r²SCAN+rVV10": -1.42}, {"member": "Al at 0.0 and 4.7 Å in Al(111)", "note": "The state at 4.7 Å may be a magnet, as its test with spin gave no usable energy.", "rev-vdW-DF2": 0.07, "RPBE": -0.01, "BEEF-vdW": -0.04, "r²SCAN+rVV10": -0.03}, {"member": "Al at 0.0 and 4.7 Å in θ-CuAl₂(001)", "note": "At 0.0 Å the guest lies 0.9 Å off the site, beside or over the vacancy, rather than in it.", "rev-vdW-DF2": -0.03, "r²SCAN+rVV10": -0.08}, {"member": "Al at 0.0 and 5.3 Å in Al₃Ta(110)", "RPBE": -0.05, "BEEF-vdW": -0.06, "r²SCAN+rVV10": 0.08}, {"member": "Al at 0.0 and 5.4 Å in Al₃Ti(110)", "rev-vdW-DF2": 0.06, "RPBE": -0.1, "r²SCAN+rVV10": 0.04}, {"member": "Al at 0.0 and 5.5 Å in γ-TiAl(110)", "RPBE": -0.05, "BEEF-vdW": -0.1, "r²SCAN+rVV10": 0.1}, {"member": "Al at 0.0 and 5.7 Å in NiAl(100)", "note": "The clean slab may be a magnet, as its test with spin gave no usable energy.", "rev-vdW-DF2": -1.47, "RPBE": -1.58, "BEEF-vdW": -1.62, "r²SCAN+rVV10": -1.64}, {"member": "Al at 0.0 and 5.8 Å in RuAl(100)", "r²SCAN+rVV10": -0.51}, {"member": "Co at 0.0 and 4.0 Å in Co(0001)"}, {"member": "Co at 0.1 and 4.3 Å in CoSi(100)", "note": "The clean slab may be a magnet, as its test with spin gave no usable energy.", "rev-vdW-DF2": -1.3, "RPBE": -1.31, "BEEF-vdW": -1.37, "r²SCAN+rVV10": -1.48}, {"member": "Co at 0.2 and 4.1 Å in CoAl(110)", "rev-vdW-DF2": -1.04, "RPBE": -1.02, "BEEF-vdW": -1.06, "r²SCAN+rVV10": -1.19}, {"member": "Cu at 0.0 and 3.7 Å in Cu(110)", "note": "The state at 2.5 Å may be a magnet, as its test with spin gave no usable energy.", "RPBE": 0.3}, {"member": "Cu at 0.0 and 4.1 Å in Cu(111)", "rev-vdW-DF2": -0.01, "RPBE": -0.06, "BEEF-vdW": -0.02}, {"member": "Cu at 0.0 and 5.4 Å in Cu(100)", "BEEF-vdW": 0.2}, {"member": "Cu at 1.0 and 3.5 Å in θ-CuAl₂(001)", "r²SCAN+rVV10": -0.3}, {"member": "Ir at 0.0 and 3.8 Å in Ir(100)"}, {"member": "Ir at 0.0 and 4.4 Å in Ir(111)"}, {"member": "Ir at 0.0 and 4.6 Å in Ir(211)"}, {"member": "Ir at 0.3 and 4.4 Å in IrAl(110)", "r²SCAN+rVV10": -0.94}, {"member": "Ir at 0.6 and 3.5 Å in IrSi(011)"}, {"member": "Mo at 0.0 and 4.0 Å in Mo(321)", "rev-vdW-DF2": -1.43, "RPBE": -1.53, "BEEF-vdW": -1.55, "r²SCAN+rVV10": -1.54}, {"member": "Mo at 0.0 and 4.4 Å in Mo(110)", "rev-vdW-DF2": -1.27, "RPBE": -1.31, "BEEF-vdW": -1.34, "r²SCAN+rVV10": -1.32}, {"member": "Mo at 0.0 and 4.6 Å in Mo(100)", "rev-vdW-DF2": -1.77, "RPBE": -1.83, "BEEF-vdW": -1.86, "r²SCAN+rVV10": -1.76}, {"member": "Mo at 0.0 and 5.2 Å in Mo(111)", "rev-vdW-DF2": -1.44, "RPBE": -1.54, "BEEF-vdW": -1.57, "r²SCAN+rVV10": -1.52}, {"member": "Mo at 0.1 and 4.6 Å in tetragonal MoSi₂(110)", "rev-vdW-DF2": -3.11, "RPBE": -3.07, "BEEF-vdW": -3.12, "r²SCAN+rVV10": -3.46}, {"member": "Mo at 0.6 and 4.1 Å in Mo₃Si(110)", "rev-vdW-DF2": -1.41, "RPBE": -1.4, "BEEF-vdW": -1.44, "r²SCAN+rVV10": -1.43}, {"member": "Mo at 1.1 and 5.0 Å in tetragonal MoSi₂(112)", "rev-vdW-DF2": -0.99, "BEEF-vdW": -0.99, "r²SCAN+rVV10": -1.04}, {"member": "Mo at 1.2 and 4.6 Å in hexagonal MoSi₂(10-11)", "rev-vdW-DF2": -1.13, "RPBE": -1.14, "BEEF-vdW": -1.2, "r²SCAN+rVV10": -1.28}, {"member": "N at 0.0 and 4.3 Å in TiN(100)", "note": "At 0.0 Å the guest lies 1.3 Å off the site, beside or over the vacancy, rather than in it.", "rev-vdW-DF2": -4.92, "RPBE": -4.86, "BEEF-vdW": -5.01, "r²SCAN+rVV10": -4.98}, {"member": "N at 0.0 and 4.8 Å in ε-TaN(10-11)", "note": "At 0.0 Å the guest lies 0.9 Å off the site, beside or over the vacancy, rather than in it. The state at 2.4 Å isn't the lowest that was found. A structure with one of the film's atoms moved by over 1.5 Å lies 2.07 eV lower, in rev-vdW-DF2 on the structures' mesh, and such structures weren't sought for themselves.", "rev-vdW-DF2": -5.7, "RPBE": -5.52, "BEEF-vdW": -5.72, "r²SCAN+rVV10": -5.91}, {"member": "Nb at 0.0 and 4.6 Å in Nb(110)", "RPBE": 0.02, "BEEF-vdW": 0.0}, {"member": "Nb at 0.7 and 4.1 Å in NbSi₂(10-12)", "rev-vdW-DF2": -1.49, "RPBE": -1.5, "BEEF-vdW": -1.57, "r²SCAN+rVV10": -1.64}, {"member": "Ni at 0.0 and 4.0 Å in Ni(111)", "rev-vdW-DF2": -0.4, "RPBE": -0.4, "BEEF-vdW": -0.4}, {"member": "Ni at 0.0 and 4.4 Å in δ-Ni₂Si(100)", "note": "The clean slab may be a magnet, as its test with spin gave no usable energy. The state at 0.0 Å may be a magnet, as its test with spin gave no usable energy.", "rev-vdW-DF2": -0.3, "RPBE": -0.37}, {"member": "Ni at 0.0 and 5.2 Å in Ni(100)"}, {"member": "Ni at 0.1 and 5.0 Å in NiSi(010)", "BEEF-vdW": -0.37, "r²SCAN+rVV10": -0.37}, {"member": "Ni at 0.2 and 4.2 Å in NiAl(110)"}, {"member": "Ni at 0.3 and 4.0 Å in NiSi(111)", "RPBE": -0.5}, {"member": "Ni at 0.7 and 3.8 Å in NiSi₂(111)"}, {"member": "Ni at 1.4 and 4.3 Å in NiAl(100)", "note": "The clean slab may be a magnet, as its test with spin gave no usable energy.", "r²SCAN+rVV10": -0.1}, {"member": "Pd at 0.0 and 3.9 Å in Pd(100)", "rev-vdW-DF2": 0.2, "BEEF-vdW": 0.2}, {"member": "Pd at 0.0 and 4.5 Å in Pd(111)", "rev-vdW-DF2": 0.1, "RPBE": 0.09, "r²SCAN+rVV10": 0.08}, {"member": "Rh at 0.0 and 3.7 Å in Rh(100)"}, {"member": "Rh at 0.0 and 4.3 Å in Rh(111)"}, {"member": "Rh at 0.0 and 4.5 Å in Rh(211)"}, {"member": "Rh at 0.0 and 5.2 Å in Rh(110)", "note": "The state at 0.0 Å may be a magnet, as its test with spin gave no usable energy."}, {"member": "Rh at 0.2 and 4.3 Å in RhAl(110)", "RPBE": -0.72, "r²SCAN+rVV10": -0.82}, {"member": "Rh at 0.5 and 3.3 Å in MnP-type RhSi(011)", "rev-vdW-DF2": -0.2, "RPBE": -0.2}, {"member": "Ru at 0.0 and 3.9 Å in Ru(10-15)"}, {"member": "Ru at 0.0 and 4.2 Å in Ru(0001)", "RPBE": -0.6, "r²SCAN+rVV10": -0.6}, {"member": "Ru at 0.0 and 4.2 Å in RuAl(110)", "RPBE": -0.37, "BEEF-vdW": -0.37}, {"member": "Ru at 0.0 and 4.4 Å in Ru(10-11)", "RPBE": -0.82}, {"member": "Ru at 0.0 and 4.6 Å in Ru(10-10)", "RPBE": -0.7}, {"member": "Ru at 0.2 and 4.2 Å in CsCl-type RuSi(110)", "BEEF-vdW": -0.98, "r²SCAN+rVV10": -1.12}, {"member": "Ru at 1.3 and 4.3 Å in RuAl(100)"}, {"member": "Si at 0.0 and 3.2 Å in Mo₃Si(110)", "r²SCAN+rVV10": 0.51}, {"member": "Si at 0.0 and 4.1 Å in NbSi₂(10-12)"}, {"member": "Si at 0.0 and 4.2 Å in CsCl-type RuSi(110)", "rev-vdW-DF2": -1.04, "RPBE": -1.23, "BEEF-vdW": -1.27, "r²SCAN+rVV10": -1.19}, {"member": "Si at 0.0 and 4.2 Å in MnP-type RhSi(011)", "rev-vdW-DF2": -0.98, "RPBE": -1.11, "BEEF-vdW": -1.18}, {"member": "Si at 0.0 and 4.2 Å in TaSi₂(10-12)"}, {"member": "Si at 0.0 and 4.4 Å in C54-TiSi₂(111)", "note": "The state at 0.0 Å isn't the lowest that was found. A structure with the guest over 2.4 Å from the site lies 0.15 eV lower, in rev-vdW-DF2 on the structures' mesh, and such structures weren't sought for themselves. The state at 0.6 Å isn't the lowest that was found. A structure with one of the film's atoms moved by over 1.5 Å lies 0.34 eV lower, in rev-vdW-DF2 on the structures' mesh, and such structures weren't sought for themselves.", "rev-vdW-DF2": -0.09, "r²SCAN+rVV10": -0.05}, {"member": "Si at 0.0 and 4.4 Å in CoSi(100)", "note": "The clean slab may be a magnet, as its test with spin gave no usable energy."}, {"member": "Si at 0.0 and 4.4 Å in tetragonal MoSi₂(112)", "rev-vdW-DF2": -1.61, "RPBE": -1.82, "BEEF-vdW": -1.92, "r²SCAN+rVV10": -1.84}, {"member": "Si at 0.0 and 4.4 Å in tetragonal WSi₂(112)", "note": "The state at 0.0 Å isn't the lowest that was found. A structure with the guest over 2.4 Å from the site lies 0.80 eV lower, in rev-vdW-DF2 on the structures' mesh, and such structures weren't sought for themselves. The state at 2.5 Å isn't the lowest that was found. A structure with one of the film's atoms moved by over 1.5 Å lies 1.48 eV lower, in rev-vdW-DF2 on the structures' mesh, and such structures weren't sought for themselves.", "rev-vdW-DF2": -1.51, "RPBE": -1.73, "BEEF-vdW": -1.83, "r²SCAN+rVV10": -1.77}, {"member": "Si at 0.0 and 4.5 Å in IrSi(011)", "note": "The state at 4.5 Å has a whole plane of the film shifted sideways by 0.5 Å, so its energy may depend on the slab's size.", "RPBE": -1.05, "BEEF-vdW": -1.23, "r²SCAN+rVV10": -1.07}, {"member": "Si at 0.0 and 4.5 Å in hexagonal MoSi₂(10-11)"}, {"member": "Si at 0.0 and 4.5 Å in tetragonal MoSi₂(110)", "rev-vdW-DF2": -2.76, "RPBE": -2.83, "BEEF-vdW": -2.96, "r²SCAN+rVV10": -3.03}, {"member": "Si at 0.0 and 4.6 Å in C54-TiSi₂(131)", "BEEF-vdW": -0.99, "r²SCAN+rVV10": -0.76}, {"member": "Si at 0.0 and 4.6 Å in NiSi₂(111)", "rev-vdW-DF2": 1.3, "BEEF-vdW": 1.12, "r²SCAN+rVV10": 1.32}, {"member": "Si at 0.0 and 4.9 Å in NiSi(111)", "note": "At 0.0 Å the guest lies 0.8 Å off the site, beside or over the vacancy, rather than in it. The state at 0.0 Å has one of the film's atoms 1.5 Å off its site, so its energy includes that rearrangement. The state at 0.0 Å isn't the lowest that was found. A structure with one of the film's atoms moved by over 1.5 Å lies 0.23 eV lower, in rev-vdW-DF2 on the structures' mesh, and such structures weren't sought for themselves.", "rev-vdW-DF2": -0.7, "r²SCAN+rVV10": -0.8}, {"member": "Si at 0.0 and 5.0 Å in NiSi(010)", "note": "The state at 1.6 Å has one of the film's atoms 1.4 Å off its site, so its energy includes that rearrangement.", "RPBE": -1.07, "BEEF-vdW": -1.13, "r²SCAN+rVV10": -1.07}, {"member": "Si at 0.0 and 5.0 Å in TiSi(210)", "rev-vdW-DF2": 0.1, "RPBE": 0.06}, {"member": "Si at 0.0 and 5.1 Å in PtSi(011)", "RPBE": -0.07, "BEEF-vdW": -0.04}, {"member": "Si at 0.0 and 5.1 Å in Ti₅Si₃(0001)", "rev-vdW-DF2": -0.24}, {"member": "Si at 0.0 and 5.4 Å in C49-TiSi₂(021)", "rev-vdW-DF2": -0.41}, {"member": "Si at 0.0 and 5.6 Å in ZrSi₂(021)"}, {"member": "Si at 0.6 and 3.5 Å in δ-Ni₂Si(100)", "note": "The clean slab may be a magnet, as its test with spin gave no usable energy. The state at 3.1 Å has a whole plane of the film shifted sideways by 0.3 Å, so its energy may depend on the slab's size.", "BEEF-vdW": -0.24}, {"member": "Ta at 0.8 and 4.2 Å in TaSi₂(10-12)", "rev-vdW-DF2": -1.51, "RPBE": -1.46, "BEEF-vdW": -1.52, "r²SCAN+rVV10": -1.54}, {"member": "Ta at 1.3 and 4.0 Å in Al₃Ta(110)", "rev-vdW-DF2": 0.1, "BEEF-vdW": 0.09, "r²SCAN+rVV10": 0.04}, {"member": "Ti at 0.0 and 4.5 Å in Ti(0001)", "note": "The clean slab is 0.02 eV lower with spin in rev-vdW-DF2, with a moment of 5.1 μB. Every method's energy includes that gain, and the structure wasn't relaxed with it.", "RPBE": -0.41, "r²SCAN+rVV10": -0.41}, {"member": "Ti at 0.0 and 4.6 Å in C54-TiSi₂(131)", "rev-vdW-DF2": -1.67, "RPBE": -1.64, "BEEF-vdW": -1.67, "r²SCAN+rVV10": -1.73}, {"member": "Ti at 0.2 and 4.2 Å in TiN(100)", "note": "The state at 2.2 Å may be a magnet, as its test with spin gave no usable energy.", "rev-vdW-DF2": -2.09, "RPBE": -2.07, "BEEF-vdW": -2.11, "r²SCAN+rVV10": -2.21}, {"member": "Ti at 0.2 and 5.1 Å in Ti₅Si₃(0001)", "rev-vdW-DF2": -1.3, "RPBE": -1.31, "BEEF-vdW": -1.3, "r²SCAN+rVV10": -1.4}, {"member": "Ti at 0.4 and 5.1 Å in TiSi(210)", "rev-vdW-DF2": -1.75, "RPBE": -1.71, "BEEF-vdW": -1.75, "r²SCAN+rVV10": -1.86}, {"member": "Ti at 1.0 and 4.5 Å in C49-TiSi₂(021)", "note": "At 4.5 Å the guest lies 0.9 Å off the site, beside or over the vacancy, rather than in it.", "rev-vdW-DF2": -1.6, "RPBE": -1.59, "BEEF-vdW": -1.71, "r²SCAN+rVV10": -1.74}, {"member": "Ti at 1.0 and 4.7 Å in C54-TiSi₂(111)", "rev-vdW-DF2": -1.17, "RPBE": -1.2, "BEEF-vdW": -1.18, "r²SCAN+rVV10": -1.28}, {"member": "Ti at 1.3 and 4.0 Å in Al₃Ti(110)"}, {"member": "Ti at 1.3 and 4.2 Å in γ-TiAl(110)", "BEEF-vdW": -0.37, "r²SCAN+rVV10": -0.37}, {"member": "W at 0.0 and 4.4 Å in W(110)", "rev-vdW-DF2": -1.67, "RPBE": -1.72, "BEEF-vdW": -1.78, "r²SCAN+rVV10": -1.78}, {"member": "W at 0.0 and 4.6 Å in W(100)", "rev-vdW-DF2": -2.29, "RPBE": -2.31, "BEEF-vdW": -2.38, "r²SCAN+rVV10": -2.21}, {"member": "W at 1.2 and 5.1 Å in tetragonal WSi₂(112)", "rev-vdW-DF2": -1.05, "RPBE": -1.0, "BEEF-vdW": -1.05}, {"member": "Zr at 1.1 and 4.6 Å in ZrSi₂(021)", "note": "At 4.6 Å the guest lies 1.0 Å off the site, beside or over the vacancy, rather than in it.", "rev-vdW-DF2": -1.35, "RPBE": -1.3, "BEEF-vdW": -1.41, "r²SCAN+rVV10": -1.4}]}]}